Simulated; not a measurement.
{"formula": "HfS3", "space_group": "Cmcm", "property": "surface energy and band edges", "of": {"face": "(0 1 0)", "termination": "2 S, with Hf at 1.55 Å beneath it as cut"}, "method": {"name": "r²SCAN+rVV10 on a slab, with HSE06 for the band edges that are marked so", "program": "dft", "known_error": "In our tests on ten faces, ionisation energies were on average 0.4 eV off in HSE06 and 0.8 in r²SCAN, and up to 1.1 and 1.7 too low (MgO), and seven faces' affinities 0.3 and 0.4 eV off on average, and up to 0.9 and 1.2; the surface energy is untested."}, "notes": ["Layers, chains or molecules can stay where the learned potential left them, with forces under the limit, so the outer atoms' moves are unsure.", "The cut breaks no bond between nearest neighbours.", "The slab is bare and stoichiometric. A learned potential (PET-OMat) chose its cut and starting positions, from which r²SCAN+rVV10 relaxed it, with its middle held. A reconstruction may have been missed.", "The values leave out spin–orbit coupling.", "The remaining notes are on the crystal's structure and ground state.", "The gap in r²SCAN+rVV10 is typically 20 to 30% too narrow, by our tests."], "caution": "The crystal's structure or ground state is in some doubt; see the notes after the results.", "structure": {"cell": {"a": 5.1, "b": 18.193, "c": 3.596}, "sites": [["Hf", "4c", 0, 0.1742, 0.25], ["S", "4c", 0, 0.7239, 0.25], ["S", "8g", 0.2042, 0.9111, 0.25]], "relaxed_in": "r²SCAN+rVV10", "starting_structure": "a calculated one from the Alexandria database", "slab": {"atoms": 24, "thickness_A": 27.3, "surface_cell": {"a": 3.6, "b": 5.1, "gamma": 90.0}}}, "values": {"surface_energy_J_per_m2": 0.15, "cleavage_energy_meV_per_A2": 18.4, "ionisation_energy_eV": 6.04, "electron_affinity_eV": 4.82, "ionisation_energy_hse06_eV": 6.39, "electron_affinity_hse06_eV": 4.61, "gap_at_face_eV": 1.23, "tensile_surface_stress_averaged_over_directions_N_per_m": -0.1, "outer_atoms_move_out_from_slab_middle_A": {"S": 0.01}}, "ground_state": {"method": "r²SCAN+rVV10", "program": "dft", "energy_above_hull_meV_per_atom": 8, "magnetic_order": "none"}, "notes_on_the_results": {"notes": ["The remaining notes are on the crystal's structure and ground state.", "The crystal lies 8 meV per atom above another structure of this formula, one from the Materials Project in space group P2_1/m."]}, "run_times": {"this_property": ["The learned potential PET-OMat, first guess at the structure, which DFT may not use (8 atoms): 12 s on 4 vCPUs (AMD EPYC).", "The learned potential PET-OMat, screening and relaxations of candidate slabs, 3 runs (at most 128 atoms): from 42 s to 2.8 min (both of those: 1 face) on 16 vCPUs, summing to 5.8 min.", "r²SCAN+rVV10 relaxation in a fixed cell, 8 runs (cell with vacuum): from 6 s (16 atoms, 20 k-points, 4 steps) to 58 s (40 atoms, 5 k-points, 6 steps) on 16 vCPUs, summing to 3.7 min.", "r²SCAN+rVV10 single point, 8 runs: from 5 s (8 atoms, 66 k-points) to 44 s (24 atoms, 8 k-points, cell with vacuum) on 4 vCPUs (Intel Xeon), summing to 2.6 min.", "r²SCAN+rVV10 single point, 7 runs (cell with vacuum): from 8 s (40 atoms, 4 k-points) to 38 s (64 atoms, 6 k-points) on 16 vCPUs, summing to 2.4 min.", "r²SCAN+rVV10 single point with band energies, 4 runs (cell with vacuum): from 10 s (24 atoms, 24 k-points, bands at 37 k-points) to 1.9 min (64 atoms, 6 k-points, bands at 16 k-points) on 16 vCPUs, summing to 3.6 min.", "r²SCAN+rVV10 single point with band energies, 2 runs (8 atoms, bands at 1 k-point): 8 s (48 k-points) and 9 s (96 k-points) on 4 vCPUs (Intel Xeon).", "HSE06 single point with band energies (8 atoms, 96 k-points, bands at 1 k-point): 26 s on 16 vCPUs (AMD EPYC).", "HSE06 single point, 4 runs (cell with vacuum): from 16 s (16 atoms, 12 k-points) to 3.1 min (40 atoms, 4 k-points) on 16 vCPUs (Intel Xeon), summing to 6.7 min.", "Together these used 6.2 vCPU-hours.", "These runs were for 4 cuts of its faces together."]}}